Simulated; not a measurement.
{"property": "binding of a point defect to a dislocation", "host": "GaAs", "host_structure": "zinc-blende", "dislocation": "perfect screw dislocation", "burgers_vector": "1/2⟨110⟩, 4.01 Å long", "line": "⟨110⟩", "form": "glide set, reconstructed with a double period, which in r²SCAN lies 0.04 eV/Å above the lowest form found", "defect": "Te in place of As", "series": ["Substitutes for As, and its vacancy, at the perfect screw dislocation (glide set) in GaAs, by defect", "Te in place of As at the dislocations of GaAs, by dislocation"], "definition": "The defect's energy in the perfect crystal less that at its best place found at the core, each over the same cell without it, so that a positive value means attraction. The defect is defined by the atoms added and removed, and may take any shape. The main value has the Fermi level at the middle of each method's own gap, and on each side the charge that HSE06 makes stable there, among those found. The cores' own bands keep their filling.", "cell": "A periodic cell of 576 atoms, 16.0 Å long along the line, has two straight dislocations of opposite sign. Each lies 20 Å from the nearest other, and the cell was strained to cancel its mean stress, except along the line. They were begun undissociated, and the cell is too small for widely split partials. One dislocation takes the defect.", "method": "Plane-wave PAW DFT in our DFT code, at 0 K, with no vibrations or spin–orbit coupling. Every run has a cutoff of 330 eV (the middle of its fade, and below the program's default for many elements), with our DFT code's larger frozen core for As, and Gaussian smearing of 0.01 eV. r²SCAN relaxed the structures, at its own lattice. The values in HSE06 and a dielectric-dependent r²SCAN hybrid (8.6% exact exchange, which is 1/ε∞ in r²SCAN) are single points on those. Each supercell's energy follows our DFT code's search for lower electronic states, magnetic ones included. The reference is a perfect supercell of 576 atoms with the same length along the line. Forces are under 0.02 eV/Å, at the k-point (¼, ¼, ¼). Charged cells have Kumagai and Oba's correction, with r²SCAN's static permittivity (a mean of 13.7), and the two cells are aligned by the potential at the atoms farthest from the cores. A charge counts only where our own test finds its carriers bound to the defect, and not spread through the cell or along a core. A carrier that only a hybrid's own relaxation would trap is missed.", "search": "At the core the learned potential PET-MAD made 63 relaxations, from unlike sites and from random leaps. At each charge of the main search another learned potential relaxed 43 starts. DFT relaxed 25 structures: the lowest of those and some sites picked for their strain or bonding, and at other charges its own lowest and some with a bond opened. The perfect crystal was searched likewise, with 3 in DFT.", "known_errors": "This kind of calculation missed its small check against measurements. In Si, r²SCAN binds neutral O 44% and neutral B 90% more strongly than measured, and neutral Au 53% more weakly, though measurements average over sites. A weaker check of sites, mostly against images of nitride alloys, passed with 9 of 10: in eight cases in GaN, AlN and diamond (four from one experiment) r²SCAN puts the solute on the observed side of the core, as its size alone would, and in GaN it picks the dislocation that gathers more Al, but not the one that gathers more Mg. Binding energies in other hosts, and the charge levels, are unchecked. In 15 repeats, a cell with 1.8 times the atoms changed r²SCAN's binding by 0.025 eV (3%) on average, and by up to 0.08 eV (20%) for a charged dopant in GaAs. In 5, a longer line changed it by 0.016 eV (1%) on average. In 29 random cases, two searches from different seeds, one twice as wide and neither with exchanges of atoms, gave main values within 0.05 eV in 25. For a vacancy and an interstitial in SiC they differed by 0.6 and 0.7 eV (19 and 66%). In 6 cases the energy at some charge differed by over 0.1 eV, so the other charges and the levels are less sure. On 67 bindings in 14 semiconductors, r²SCAN in VASP differed by 0.024 eV (2%) on average, and at most by 0.18 eV (43%), for Cu in InP. That leaves out five in which VASP ended in another spin state, and those in which it gave no value. In 58 tests of r²SCAN, PBEsol and RPBE on small cells, these settings gave forces within 0.5% of those at 600 eV with the default cores.", "charge": {"at_the_core": 1, "in_the_perfect_crystal": 1}, "binding_energy_eV": {"r²SCAN": 0.35, "HSE06": 0.35, "dielectric-dependent r²SCAN hybrid": 0.36}, "agreement": "All find attraction. They span 0.01 eV, or 3% of their mean size.", "by_charge": {"+1": {"r²SCAN at the core": "4 Ga at 2.67–2.79 Å, 0.0 μB", "r²SCAN in the perfect crystal": "4 Ga at 2.68–2.69 Å, 0.0 μB", "binding_eV": {"r²SCAN": 0.35, "HSE06": 0.35}}, "0": {"r²SCAN at the core": "4 Ga at 2.66–2.90 Å, 1.0 μB", "r²SCAN in the perfect crystal": "leaves electrons in a band"}, "−1": {"r²SCAN at the core": "3 Ga at 2.56–2.62 Å, 0.0 μB", "r²SCAN in the perfect crystal": "leaves electrons in a band"}, "−2": {"r²SCAN at the core": "changes the other dislocation's bonds, probably by passing carriers to it", "r²SCAN in the perfect crystal": "not calculated"}, "−3": {"r²SCAN at the core": "changes the other dislocation's bonds, probably by passing carriers to it", "r²SCAN in the perfect crystal": "not calculated"}}, "charge_levels": {"about": "Transitions between the charges that count, in eV above the perfect crystal's valence edge, so with no shallow, hydrogen-like ones. HSE06 has only the charges that r²SCAN makes stable, or nearly so, in or near its gap, at the core or in the crystal. The core's are given only within the window in which the clean core stays neutral, as judged by the clean array's bands and by opening a bond to trap two carriers. Here it's narrowed by a deeper trap, which separate runs found by relaxing a guest's charged form without the guest.", "r²SCAN": {"crystal's_gap": 0.96, "in_the_perfect_crystal": "none found", "window": [0.14, 0.79], "at_the_core": {"+1/0": 0.53, "0/−1": 0.68}, "binding_eV_with_the_Fermi_level_at_the_window's_ends": [0.35, 0.72]}, "HSE06": {"crystal's_gap": 1.36, "in_the_perfect_crystal": "none found", "window": [0.17, 1.1], "at_the_core": {"+1/0": 0.82, "0/−1": 0.88}, "binding_eV_with_the_Fermi_level_at_the_window's_ends": [0.35, 0.85]}}, "by_place": {"about": "r²SCAN's binding at each unlike place that it relaxed, with the charge +1 there and in the perfect crystal.", "columns": ["x from the core's middle (Å)", "y", "the clean site's volume (% over the crystal's)", "nearest atoms", "binding (eV)"], "rows": [[-0.9, 3.0, 5.4, "4 Ga at 2.67–2.79 Å", 0.35], [-3.1, -0.2, 5.2, "4 Ga at 2.67–2.78 Å", 0.35], [2.6, 2.9, 2.8, "4 Ga at 2.62–2.96 Å", 0.22], [2.6, 2.9, 3.1, "4 Ga at 2.61–2.90 Å", 0.22], [-9.9, -10.1, 0.2, "4 Ga at 2.68–2.69 Å", 0.02, "between the dislocations"], [0.6, -0.4, 5.6, "3 Ga + 1 As at 2.66–2.83 Å", 0.01], [4.1, -0.4, -3.6, "4 Ga at 2.63–2.74 Å", -0.04]]}, "structures_in_r²SCAN": {"about": "Of the main states. Atoms are given in Å from the guest, with z along the line, and at the core y normal to {111}. The crystal's nearest neighbours are 2.45 Å apart. A Löwdin charge depends on its basis, and suits only a comparison of the two places.", "clean_core": {"period_ang": 8.02, "in_8.02_ang_of_line": {"rings_of_3_4_5_or_7_atoms": {"5": 4, "7": 8}, "atoms_without_their_four_usual_neighbours": {"As bonded to 1 As and 3 Ga": 2, "Ga bonded to 3 As and 1 Ga": 2}}, "shortest_and_longest_bonds_ang": {"Ga–As": [2.39, 2.62], "As–As": [2.59, 2.59], "Ga–Ga": [2.61, 2.61]}, "least_and_greatest_bond_angle_deg": [91, 127]}, "at_the_core": {"ang_from_the_core's_middle": 3.1, "clean_site's_Voronoi_volume_percent_over_the_crystal's": 5.4, "clean_site's_neighbours": {"Ga": 4}, "electron's_potential_energy_at_the_clean_site_over_the_far_atoms'_eV": 0.15, "nearest_atoms": "4 Ga at 2.67–2.79 Å", "ang_off_its_site": 0.03, "host_atoms_that_moved_over_0.3_bonds": 0, "Lowdin_charge_e": 0.23, "moment_added_to_the_cell_muB": 0.0, "charge_correction_eV": 0.05, "atoms": ["Te 0.00 0.00 0.00", "Ga -1.27 0.95 -2.15", "Ga -1.31 1.02 2.16", "Ga 2.53 0.86 -0.63", "Ga -0.13 -2.53 1.16", "As 3.56 -0.11 1.29", "As 1.53 -3.47 -0.39", "As -3.52 0.08 -1.74", "As 0.00 0.15 3.99", "As 2.34 3.29 -0.49", "As -2.38 -3.26 0.66", "As -1.20 3.42 1.92", "As 0.00 0.16 -4.11", "As -1.18 3.38 -2.10", "As -3.54 0.04 2.29", "Ga 2.35 0.80 3.43", "Ga -0.14 -2.26 3.72", "Ga -3.39 -2.36 -1.46"]}, "in_the_perfect_crystal": {"nearest_atoms": "4 Ga at 2.68–2.69 Å", "ang_off_its_site": 0.0, "host_atoms_that_moved_over_0.3_bonds": 0, "Lowdin_charge_e": 0.3, "moment_added_to_the_cell_muB": 0.0, "charge_correction_eV": 0.06, "atoms": ["Te 0.00 0.00 0.00", "Ga -1.27 0.90 2.19", "Ga -1.27 0.90 -2.19", "Ga 2.53 0.90 0.00", "Ga 0.00 -2.69 0.00", "As 0.01 -0.01 4.05", "As 0.01 -0.01 -4.05", "As 1.18 -3.30 2.03", "As -2.35 -3.30 0.00", "As 1.18 -3.30 -2.04", "As 3.51 -0.01 -2.04", "As 3.51 -0.01 2.04", "As -3.52 -0.01 -2.02", "As -3.52 -0.01 2.02", "As -1.17 3.32 2.02", "As 2.33 3.32 0.00", "As -1.17 3.32 -2.02"]}}, "run_times": ["r²SCAN relaxation of the host alone in the dipole's cell, with a search for lower electronic states, in our DFT code (576 atoms): 50 s on one H100.", "a search of a defect's sites and shapes, with the learned potential PET-MAD, 2 runs (576 atoms): 155 to 187 s each on 16 vCPUs (AMD EPYC, Intel Xeon).", "r²SCAN relaxation of the defect in the dipole's cell, with a search for lower electronic states, in our DFT code, 25 runs (576 atoms): 52 to 124 s each on one H100.", "relaxations with a learned potential, and not DFT, 8 runs (576 atoms): 4 to 13 s each on one shared H100.", "HSE06 single point of the defect in the dipole's cell, with a search for lower electronic states, in our DFT code, 3 runs (576 atoms): 111 to 115 s each on one H100.", "HSE06 single point of the host alone in the dipole's cell, with a search for lower electronic states, in our DFT code (576 atoms): 85 s on one H200.", "r²SCAN relaxation of carriers that the clean core traps, in the dipole's cell, with a search for lower electronic states, in our DFT code, 3 runs (576 atoms): 52 to 392 s each on one H200.", "HSE06 single point of carriers that the clean core traps, in the dipole's cell, with a search for lower electronic states, in our DFT code, 2 runs (576 atoms): 87 to 94 s each on one H200.", "r²SCAN relaxation of carriers that the clean core traps, in the dipole's cell, with a search for lower electronic states, in our DFT code (576 atoms): 57 s on one H100.", "dielectric-dependent r²SCAN hybrid single point of the defect in the dipole's cell, with a search for lower electronic states, in our DFT code (576 atoms): 138 s on one H100.", "dielectric-dependent r²SCAN hybrid single point of the host alone in the dipole's cell, with a search for lower electronic states, in our DFT code (576 atoms): 117 s on one H200.", "r²SCAN relaxation of the host alone in the perfect supercell, with a search for lower electronic states, in our DFT code (576 atoms): 41 s on one H100.", "r²SCAN relaxation of the defect in the perfect supercell, with a search for lower electronic states, in our DFT code, 2 runs (576 atoms): 46 to 58 s each on one H200.", "r²SCAN relaxation of the defect in the perfect supercell, with a search for lower electronic states, in our DFT code (576 atoms): 104 s on one H100.", "HSE06 single point of the defect in the perfect supercell, with a search for lower electronic states, in our DFT code (576 atoms): 104 s on one H200.", "HSE06 single point of the host alone in the perfect supercell, with a search for lower electronic states, in our DFT code (576 atoms): 87 s on one H200.", "dielectric-dependent r²SCAN hybrid single point of the defect in the perfect supercell, with a search for lower electronic states, in our DFT code (576 atoms): 125 s on one H200.", "dielectric-dependent r²SCAN hybrid single point of the host alone in the perfect supercell, with a search for lower electronic states, in our DFT code (576 atoms): 114 s on one H200."]}